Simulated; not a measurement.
{"formula": "CuAuGa2Te4", "space_group": "I-4", "property": "Mössbauer parameters", "of": {"nucleus": "197Au"}, "method": {"name": "r²SCAN+rVV10", "program": "dft", "known_error": "Those of linear gold(I) were 11 to 38% too small, and those of square-planar gold(III) up to 1.9 mm/s off, most of all where the measured one is near zero."}, "notes": ["Spin–orbit coupling is left out, which can move the gradients at and beside Au and Te. In our tests it moved some heavy elements' by next to nothing, and Bi's in Bi₂Se₃ by over half.", "The remaining notes are on the crystal's structure and ground state.", "The ground state's two gaps alone don't show whether spin–orbit coupling has inverted the bands.", "r²SCAN+rVV10 puts Cu's and Ag's filled d levels too high, so such a compound's gap is typically 0.6 to 1.1 eV too narrow, and can close.", "With spin–orbit coupling a gap in r²SCAN+rVV10 is usually too narrow, unless the bands are inverted, so it needn't be nearer the real one than the gap without."], "structure": {"cell": {"a": 6.107, "c": 12.09}, "sites": [["Cu", "2a", 0, 0, 0], ["Au", "2c", 0, 0.5, 0.25], ["Ga", "2b", 0, 0, 0.5], ["Ga", "2d", 0, 0.5, 0.75], ["Te", "8g", 0.2388, 0.2494, 0.8797]], "relaxed_in": "r²SCAN+rVV10", "starting_structure": "a calculated one from the Open Quantum Materials Database"}, "values": {"sites": {"Au": {"isomer_shift_mm_per_s": null, "quadrupole_splitting_mm_per_s": 0.08, "Vzz_1e21_V_per_m2": 0.78, "asymmetry": 0, "Vzz_axis": "along c"}}}, "ground_state": {"method": "r²SCAN+rVV10", "program": "dft", "energy_above_hull_meV_per_atom": 22, "magnetic_order": "none"}, "notes_on_the_results": {"notes": ["The parameters are for atoms at rest. Velocities are for the γ ray of 77.3 keV. The splitting has the sign of eQVzz, for the ground level's tabulated quadrupole moment Q of +547 mb (Stone, IAEA, INDC(NDS)-0833, 2021).", "At Au the isomer shift comes out as −0.56 mm/s.", "By Löwdin's projections in the DFT code, Au's d orbitals hold 9.80 electrons, and dxy + dx²−y² − (dxz + dyz)/2 − dz² is 0.00, with z along the axis of Vzz. These counts move charge from anions to cations, so they compare only between sites with like neighbours, and to about 0.03 electron. A positive imbalance makes Vzz more positive, but uneven p orbitals, which aren't counted, often outweigh it.", "The isomer shift is against a source in Pt, from the density at the nucleus by a straight line that is fitted to the measured shifts of 12 sites. It misses those by nearly a fifth of their range, so the shift isn't given as a value."]}, "run_times": {"this_property": ["r²SCAN+rVV10 single point with electric field gradients (8 atoms, 200 k-points): 31 s on 4 vCPUs (Intel Xeon).", "r²SCAN+rVV10 single point (8 atoms, 200 k-points): 43 s on 4 vCPUs (AMD EPYC).", "Together these used 4.9 vCPU-minutes."]}}